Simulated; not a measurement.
{"formula": "Y2ZnC", "space_group": "P6_3/mmc", "property": "electric field gradients and quadrupole couplings", "method": {"name": "r²SCAN", "program": "dft", "known_error": "In our tests on 74 crystals, none a known magnet or with a U, 83 quadrupole couplings lay typically 10% from the measured ones, but small ones can be far off, and in four salts with nearly degenerate d orbitals Fe's Mössbauer splittings were mostly 1.6 to 3 times too large."}, "notes": ["The gradients are for atoms at rest. Vzz is the tensor's principal value of largest size. A coupling is the size of eQVzz/h, for the isotope's tabulated quadrupole moment Q (Stone, IAEA, INDC(NDS)-0833, 2021).", "The gradients are those of the magnetic state, whose order, uneven filling of the orbitals or slight distortion can give a site a gradient or an asymmetry that the structure's symmetry forbids. Where it makes a site's atoms differ, the largest is given. An NQR line leaves out the hyperfine field of that order, which would split it.", "The remaining notes are on the crystal's structure and ground state.", "r²SCAN can give a metal moments that are too large, or that the real one lacks, and can choose the wrong order."], "caution": "Some of these results are doubtful; see the notes after them.", "structure": {"cell": {"a": 3.629, "c": 14.844}, "sites": [["Y", "4f", "1/3", "2/3", 0.5907], ["Zn", "2c", "1/3", "2/3", 0.25], ["C", "2a", 0, 0, 0]], "relaxed_in": "r²SCAN", "starting_structure": "a calculated one from the Open Quantum Materials Database"}, "values": {"sites": {"Y": {"Vzz_1e21_V_per_m2": 2.41, "asymmetry": 0.0}, "Zn": {"Vzz_1e21_V_per_m2": -4.49, "asymmetry": 0.0, "Vzz_axis": "along c", "isotope": "67Zn", "quadrupole_coupling_size_MHz": 13.2, "highest_NQR_line_MHz": 3.97}, "C": {"Vzz_1e21_V_per_m2": 0.49, "asymmetry": 0.0}}}, "ground_state": {"method": "r²SCAN", "program": "dft", "energy_above_hull_meV_per_atom": 121, "magnetic_order": "antiferromagnetic"}, "notes_on_the_results": {"notes": ["At Y and C, a coarser mesh of k-points may change the gradient by up to a quarter, or by 0.04 × 10²¹ V/m² where it is small."]}, "run_times": {"this_property": ["r²SCAN single point with electric field gradients, 2 runs (8 atoms, spin-polarised): 43 s (1,500 k-points) and 58 s (3,174 k-points) on 16 vCPUs (Intel Xeon)."]}}